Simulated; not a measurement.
{"formula": "Ba2GaN", "space_group": "Pnma", "property": "electric field gradients and quadrupole couplings", "method": {"name": "r²SCAN+rVV10", "program": "dft", "known_error": "In our tests on 74 crystals, 83 quadrupole couplings of various elements lay typically 10% from the measured ones, and within 25% four times in five, though small ones can be far off."}, "notes": ["The gradients are for atoms at rest. Vzz is the tensor's principal value of largest size. A coupling is the size of eQVzz/h, for the isotope's tabulated quadrupole moment Q (Stone, IAEA, INDC(NDS)-0833, 2021). A site's number counts its element's sites in the structure's order."], "caution": "Some of these results are doubtful; see the notes after them.", "values": {"sites": {"Ba1": {"Vzz_1e21_V_per_m2": -27.0, "asymmetry": 0.16, "isotope": "137Ba", "quadrupole_coupling_size_MHz": 154, "highest_NQR_line_MHz": 77.3}, "Ba2": {"Vzz_1e21_V_per_m2": 19.3, "asymmetry": 0.96, "isotope": "137Ba", "quadrupole_coupling_size_MHz": 110, "highest_NQR_line_MHz": 63.0}, "Ga": {"Vzz_1e21_V_per_m2": -15.7, "asymmetry": 0.11, "Vzz_axis": "towards a neighbouring N", "isotope": "69Ga", "quadrupole_coupling_size_MHz": 65.1, "highest_NQR_line_MHz": 32.6}, "N": {"Vzz_1e21_V_per_m2": 0.99, "asymmetry": 0.61, "isotope": "14N", "quadrupole_coupling_size_MHz": 0.49, "highest_NQR_line_MHz": 0.442}}}, "structure": {"cell": {"a": 7.659, "b": 5.71, "c": 10.379}, "sites": [["Ba", "4c", 0.036, 0.25, 0.2096], ["Ba", "4c", 0.1553, 0.25, 0.5731], ["Ga", "4c", 0.2181, 0.25, 0.91], ["N", "4c", 0.3416, 0.25, 0.0682]], "relaxed_in": "r²SCAN+rVV10", "starting_structure": "a calculated one from the Alexandria database"}, "ground_state": {"method": "r²SCAN+rVV10", "program": "dft", "energy_above_hull_meV_per_atom": 22, "magnetic_order": "none"}, "notes_on_the_results": {"notes": ["Among the atoms of Ga, Vzz lies along 2 different directions.", "By Löwdin's projections, Ga's p orbital along the axis of Vzz holds 0.69 electrons, and the two across it 0.63 each on average. These counts move charge from anions to cations, so they compare only between sites with like neighbours, and to about 0.03 electron. In our tests an imbalance of under 0.2 electron followed the gradient poorly.", "At Ba1, Ba2 and N, a coarser mesh of k-points may change the gradient by up to a quarter, or by 0.04 × 10²¹ V/m² where it is small.", "Where the asymmetry is near 1, Vzz's sign and axis say little."]}, "run_times": {"this_property": ["r²SCAN+rVV10 single point with electric field gradients, 2 runs (16 atoms): 18 s (210 k-points) and 44 s (420 k-points) on 16 vCPUs (AMD EPYC).", "r²SCAN+rVV10 single point (16 atoms, 210 k-points): 17 s on 16 vCPUs (AMD EPYC).", "Together these used 21 vCPU-minutes."]}}